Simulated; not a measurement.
{"formula": "Sr5Ge3", "space_group": "I4/mcm", "property": "electron–phonon coupling and superconductivity", "method": {"name": "An attempt at harmonic phonons and their coupling to the electrons by linear response in r²SCAN, without spin–orbit coupling", "program": "dft", "known_error": "In our tests, several metals that have been made had an imaginary phonon in PBEsol, and of the 48 that didn't, three had one in r²SCAN."}, "values": {"electron_phonon_coupling_lambda": null, "superconducting_temperature_K": null}, "structure": {"cell": {"a": 8.159, "c": 15.805}, "sites": [["Sr", "4c", 0, 0, 0], ["Sr", "16l", 0.1797, 0.6797, 0.1393], ["Ge", "4a", 0, 0, 0.25], ["Ge", "8h", 0.387, 0.887, 0]], "relaxed_in": "r²SCAN", "starting_structure": "a measured one from the Crystallography Open Database"}, "ground_state": {"method": "r²SCAN", "program": "dft", "energy_above_hull_meV_per_atom": 7, "magnetic_order": "none"}, "notes_on_the_results": {"notes": ["No value is given. In r²SCAN it has an imaginary harmonic phonon, of 1.4i meV at q = (0, 0, 1) in the reciprocal axes of the cell that is given, which is small enough to be an error of the meshes or the functional. In that phonon, Sr has 92% of the atoms' mean square displacement. That displacement is 70% along c and 30% in the plane of a and b. Of the mean square motion between Sr and its nearest neighbours (Ge), 3% is along the bonds and the rest across them. There were 2 runs, in which the phonons' mesh, the k-points and the Fermi surface's mesh stood for supercells of the following widths. At 12, 35 and 92 Å, a calculated phonon was imaginary, at 1.4i meV. At 12, 46 and 92 Å, the same happened."]}, "run_times": {"this_property": ["r²SCAN single point (16 atoms, 16 k-points): 7 s on 4 vCPUs (AMD EPYC).", "r²SCAN single point (16 atoms, 200 k-points): 11 s on 16 vCPUs (AMD EPYC).", "r²SCAN relaxation (16 atoms, 75 k-points, 2 steps): 9 s on 16 vCPUs (AMD EPYC).", "r²SCAN DFPT electron–phonon coupling with its ground state, Boltzmann resistivity and Eliashberg equations, completed despite an imaginary phonon, 2 runs (16 atoms, 4-point q-mesh, 2,048-point fine k- and q-mesh): 40 min (108 k-points) and 40 min (256 k-points) on 60 vCPUs (AMD EPYC).", "Together these used 79 vCPU-hours."]}}